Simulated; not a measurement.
{"formula": "TaCrCo", "space_group": "Amm2", "property": "magnetic moments under pressure", "method": {"name": "r²SCAN, from cells of slightly less and more volume with the shape and atoms relaxed, at 0 K", "program": "dft", "known_error": "In our tests of r²SCAN on three strongly magnetic metals, the net moment's fall with pressure was within 12% of the measured one in two of them, but three times too small in YFe₂, and in 29 crystals whose d ln m/d ln V was 1 or more, another meta-GGA found no magnetic order in half, and typically differed by a factor of two in the rest."}, "notes": ["The values leave out spin–orbit coupling.", "The remaining notes are on the crystal's structure and ground state.", "r²SCAN puts the magnetic metals Cr, Fe and Co too low in energy beside many of their compounds, so one that has been made can seem unstable, most of all where that element is among its competing phases.", "r²SCAN can give a metal moments that are too large, or that the real one lacks, and can choose the wrong order."], "caution": "Some of these results are doubtful; see the notes after them.", "values": {"log_moment_slope_with_log_volume": 4.59, "hydrostatic_bulk_modulus_GPa": 206}, "structure": {"cell": {"a": 7.962, "b": 4.804, "c": 8.283}, "sites": [["Ta", "4c", 0.1897, 0, 0], ["Ta", "4c", 0.3161, 0, 0.3332], ["Cr", "2a", 0, 0, 0.4951], ["Cr", "2b", 0.5, 0, 0.829], ["Cr", "4d", 0, 0.244, 0.2512], ["Co", "4c", 0.2505, 0, 0.6654], ["Co", "4e", 0.5, 0.2446, 0.0789]], "relaxed_in": "r²SCAN", "starting_structure": "a calculated one from the Materials Project"}, "ground_state": {"method": "r²SCAN", "program": "dft", "energy_above_hull_meV_per_atom": 111, "magnetic_order": "ferromagnetic", "kind_of_order_is_decided_in_this_method": false}, "notes_on_the_results": {"notes": ["With 2% less and more volume (steps of 0.02 in ln V), and the shape and atoms relaxed, in the same magnetic order, the pressure changes by +4.27 and −3.98 GPa, which is a bulk modulus of 206 GPa. Each 1% of volume changes a by 0.18%, b by 0.29% and c by 0.53%.", "The integral of the spin density's size, which is 0.76 μB per atom, changes by −9.97% when squeezed and by +8.41% when stretched, so d ln m/d ln V is 4.59. The net moment changes by −0.173 and +0.151 μB per formula unit.", "Its elastic constants didn't settle whether the structure is mechanically stable, and these results are for it with its symmetry kept.", "The remaining notes are on the crystal's structure and ground state.", "The magnetic order is undecided, since the lowest states are too close to rank with confidence."]}, "run_times": {"this_property": ["r²SCAN relaxation in a fixed cell, 8 runs (12 atoms, 576 k-points, spin-polarised): from 2.2 min (3 steps) to 10 min (4 steps) on 16 vCPUs (Intel Xeon), summing to 35 min."]}}